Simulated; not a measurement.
{"step": "CH2CHC* → CHCHC* + H*", "face": "θ-CuAl₂(001)", "about": "Part of a network of reactions for the thermal atomic layer deposition of CuAl2 on itself. The slab was cut from the crystal at rev-vdW-DF2's lattice (a = 6.044, c = 4.870 Å), and is 7.1 Å thick, with its lowest 55% of atoms held and Al outermost. In rev-vdW-DF2 it had the lowest surface energy of 29 endings of 9 low-index faces that aren't polar, each in its smallest cell, at chemical potentials midway between those of the film's equilibria with its two neighbouring solids. In rev-vdW-DF2's tests of this slab with Cl, CO and an adatom, a finer k-mesh than the energies' moved an energy of adsorption by up to 0.07 eV (5.8%), a wider cell (where the site was the same) by 0.02 eV (1.8%), and more held layers by 0.10 eV (8.0%), where the percentages are of those energies' mean size. The film is taken to be this form of the crystal, though it may grow in another, or be amorphous.", "method": "Plane-wave PAW DFT in our DFT code. rev-vdW-DF2 made the structures and vibrations, from starts that learned potentials proposed, and r²SCAN+rVV10, optB88-vdW and RPBE are single points on those structures. optB88-vdW is close kin to rev-vdW-DF2, so their agreement shows little, and RPBE has no dispersion, so it binds large fragments too weakly. A star marks what is adsorbed. Each fragment is alone in its cell on a clean face, where a film that grows is crowded and rough. Energies are electronic, with no zero-point energy unless they say so. The slab is Al64Cu24, with its lowest 48 atoms held, in a cell of 1.46 nm² by 22.5 Å, with a dipole correction. Its k-mesh is 3×3 for structures and 3×3 for energies, which are extrapolated from a Gaussian smearing of 0.2 eV. Each energy had a search for lower electronic states. rev-vdW-DF2's also tested for a magnet, and the other methods have spin only where it found one. Wavenumbers are with the slab held still, so by the reduced mass the stretch of a bond to one of its atoms is too low, by up to about half where that atom is much the lighter. Reactants and products are each at their lowest found, and apart, from runs that aren't among those timed here. Atoms count as bonded within 1.22 times the sum of their covalent radii plus 0.1 Å, and hollows of different stacking aren't told apart.", "search": "The learned potential PET-MAD began 18 scans and 40 guesses with the bonds half made, and refined the lowest, which it also tried at 24 other places. Another learned potential climbed from 32 copies of the lowest tops. DFT tried 2 of the lowest paths, and a lower one may exist. Moves between sites and conformers are taken to be faster than the step. One calculator jumped between all these structures, which is the likely cause of any warning on its trajectory's energy.", "known_errors": ["Against 15 barriers of small molecules on Ru, Rh, Ir and NiAl, derived from measurements (three are those of functionals that match molecular beams, one of them RPBE), the mean absolute error was 0.41 eV (46% of the mean size) in rev-vdW-DF2, 0.50 (55%) in r²SCAN+rVV10, 0.35 (39%) in optB88-vdW and 0.16 (18%) in RPBE. On average rev-vdW-DF2 put the 7 from the gas 0.56 eV (77%) too low, the 5 splittings on the surface 0.29 eV (31%) too low and the 3 recombinations 0.28 eV (22%) too high. In rev-vdW-DF2, 29 differences between them of over 0.2 eV (0.87 on average) were 58% off, and 86% had the right sign. So rev-vdW-DF2 missed our pass mark (0.2 eV and 25%, with differences under 50% off and 85% right in sign). RPBE met it. Trends between faces are barely tested. No measured case had a halogen, a precursor or a large ligand, or was on Mo or a silicide.", "A random 162 steps were searched again on PET-MAD alone, about three times as hard and from another seed. In rev-vdW-DF2 its top was over 0.1 eV lower (about 14% of a typical barrier) in 24, and that much higher in 11. Only 10 of the lower ones were converged saddles that lead to the products, and those were at most 0.5 eV lower.", "As a test of the program alone, VASP made r²SCAN+rVV10 single points on the same structures for 1099 steps of smaller fragments without spin. Its barriers differed from our DFT code's by a mean 0.004 eV (0.6% of their mean size), and by at most 0.03."], "outcome": "The top is a saddle that was converged on DFT's forces, with a negative curvature along its mode. DFT relaxations from its two sides gave the structures before and after it. Those could stop at 0.05 eV/Å, so either may be a shelf and no true minimum.", "top_above_the_reactants_eV": {"rev-vdW-DF2": 1.41, "r²SCAN+rVV10": 1.45, "optB88-vdW": 1.43, "RPBE": 1.49, "range": "0.08 eV, 6% of their mean size (0.04 eV without RPBE)"}, "reaction_energy_eV": {"rev-vdW-DF2": 0.57, "r²SCAN+rVV10": 0.73, "optB88-vdW": 0.47, "RPBE": 0.54, "range": "0.26 eV, 45% of their mean size (0.26 eV without RPBE)", "signs": "agree"}, "rates": {"about": "By transition-state theory, at kT/h over the highest in free energy of the top and the two sides, with no tunnelling, diffusion or count of equivalent paths. Where two fragments meet, a constant is per site, and is to be multiplied by both coverages. The adsorbate's atoms vibrate harmonically on a rigid slab, with imaginary modes and those under 50 cm⁻¹ raised to that, which understates the entropy of what is loosely bound.", "°C": [200, 300, 400], "forward": {"rev-vdW-DF2_zero_point_change_to_the_top_eV": -0.19, "rev-vdW-DF2_prefactor_over_the_top_at_300_°C_per_s": "6.8e+12", "log10_rate_constant_per_s": {"rev-vdW-DF2": [-0.2, 2.1, 3.8], "r²SCAN+rVV10": [-0.7, 1.7, 3.4], "optB88-vdW": [-0.5, 1.9, 3.6], "RPBE": [-1.2, 1.3, 3.1], "range": [1.0, 0.8, 0.7], "range_without_RPBE": [0.5, 0.4, 0.4]}}, "backward": {"rev-vdW-DF2_zero_point_change_to_the_top_eV": -0.05, "rev-vdW-DF2_prefactor_over_the_top_at_300_°C_per_s": "3.8e+12", "log10_rate_constant_per_s": {"rev-vdW-DF2": [4.3, 5.7, 6.8], "r²SCAN+rVV10": [5.5, 6.7, 7.6], "optB88-vdW": [2.9, 4.6, 5.8], "RPBE": [2.9, 4.6, 5.8], "range": [2.6, 2.1, 1.8], "range_without_RPBE": [2.6, 2.1, 1.8]}}}, "in_rev-vdW-DF2": {"apart": {"CH2CHC*": "C to 3 Al; C to 1 Al (×2)", "CHCHC*": "C to 3 Al; C to 1 Al", "H*": "H to 1 Al"}, "along_the_path": {"before": {"eV_against_the_top_on_the_structures_mesh": -1.41, "parting_C4–H6_Å": 1.1, "bonded": "C to 3 Al; C to 1 Al (×2)"}, "top": {"eV_against_the_top_on_the_structures_mesh": 0.0, "parting_C4–H6_Å": 1.69, "bonded": "C to 3 Al; C to 1 Al; H to 1 Al and 1 Cu"}, "after": {"eV_against_the_top_on_the_structures_mesh": -0.37, "parting_C4–H6_Å": 2.7, "bonded": "C to 3 Al; C to 1 Al; H to 1 Al and 1 Cu"}}, "at_the_top": {"bonds_to_the_slab_Å": {"C1–Al(s)": [1.99, 2.02, 2.03], "C4–Al(s)": [2.01], "H6–Cu(s)": [1.78], "H6–Al(s)": [1.94]}, "own_bonds_Å": {"C1–C2": 1.44, "C2–H3": 1.1, "C2–C4": 1.4, "C4–H5": 1.1}, "bader_charge_e": -2.83, "bader_charges_e": {"C1": -1.9, "C2": -0.04, "H3": 0.02, "C4": -0.7, "H5": 0.01, "H6": -0.24}, "work_function_eV": {"clean": 4.06, "with_it": 4.07}, "d_band_centre_of_the_bonded_atoms_when_clean_eV": -3.8, "largest_move_of_a_slab_atom_Å": 0.74, "wavenumbers_cm-1": "928i 144 258 358 393 447 466 617 685 775 856 958 1044 1155 1252 1348 2950 2995", "structure_Å": "C1 0.00 0.00 1.23; C2 -0.40 -0.91 2.28; H3 0.11 -0.85 3.25; C4 -1.33 -1.93 2.08; H5 -1.46 -2.64 2.90; H6 -0.68 -2.77 0.76; Al(s) 0.69 -1.31 -0.14; Al(s) 1.33 1.34 0.49; Al(s) -1.42 0.70 0.02; Al(s) -2.51 -2.18 0.47; Cu(s) -0.37 -3.37 -0.88"}}, "run_times": ["a search for a fragment's poses with the learned potential PET-MAD (94 atoms): 568 s on 16 vCPUs (AMD EPYC).", "a search for a step's saddles with the learned potential PET-MAD (94 atoms): 1,019 s on 16 vCPUs (AMD EPYC).", "rev-vdW-DF2 search for a saddle and its ends in our DFT code, with the learned potential PET-MAD choosing the steps (94 atoms): 1,546 s on 16 vCPUs (Intel Xeon).", "rev-vdW-DF2 relaxation of a slab in our DFT code (88 atoms): 45 s on 16 vCPUs (AMD EPYC).", "rev-vdW-DF2 single point on a slab in our DFT code, with a search for lower electronic states, 3 runs (88 to 94 atoms): 23 to 585 s each on 16 vCPUs (AMD EPYC, Intel Xeon).", "r²SCAN+rVV10 single point on a slab in our DFT code, with a search for lower electronic states, 2 runs (88 to 94 atoms): 96 to 122 s each on 16 vCPUs (AMD EPYC).", "optB88-vdW single point on a slab in our DFT code, with a search for lower electronic states, 2 runs (88 to 94 atoms): 29 to 34 s each on 16 vCPUs (AMD EPYC).", "RPBE single point on a slab in our DFT code, with a search for lower electronic states, 2 runs (88 to 94 atoms): 28 to 34 s each on 16 vCPUs (AMD EPYC).", "searches for saddles and their ends with a learned potential, and not DFT (94 atoms): 27 s on one shared H100.", "rev-vdW-DF2 force constants of an adsorbate by finite differences in our DFT code (94 atoms): 2,151 s on 16 vCPUs (Intel Xeon)."]}